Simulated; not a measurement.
{"formula": "Cs4VTe4", "space_group": "P4_2/nmc", "property": "relaxed structure and formation energy", "method": {"name": "r²SCAN+rVV10", "program": "dft"}, "notes": ["A learned potential took the relaxation's first steps, and DFT finished it. No distortion of lower symmetry was looked for, except any that an order of spins or orbitals brings, so the crystal may be unstable against one.", "The values with spin–orbit coupling rest on a further run, with no atom moved and the spins started along c. All the others leave it out.", "The hull is built from a list of measured and predicted phases of these elements, in the same method. Most of those were relaxed by a learned potential and then loosely by DFT, which in a few left the potential's cell as it was.", "In our tests the cohesive energies of 22 transition metals missed by 0.4 eV per atom on average, and a compound carries its elements' errors in proportion.", "The formation energy is relative to bcc Cs, bcc V and trigonal Te.", "Our list of phases has no other structure of this formula, so none was compared.", "Without a U, the gap in r²SCAN+rVV10 of a compound with moments on an open d shell can be several times too narrow.", "r²SCAN+rVV10 can choose the wrong magnetic order, or give one to a crystal that really has none."], "caution": "Some of these results are doubtful; see the notes after them.", "structure": {"origin_choice": 2, "cell": {"a": 10.529, "c": 7.835}, "sites": [["Cs", "8g", 0.25, 0.0285, 0.5899], ["V", "2a", 0.75, 0.25, 0.75], ["Te", "8g", 0.25, 0.5438, 0.0741]], "relaxed_in": "r²SCAN+rVV10", "before_relaxation": {"source": "a calculated one from the Alexandria database", "space_group": "P4_2/nmc", "origin_choice": 2, "cell": {"a": 10.693, "c": 8.024}, "sites": [["Cs", "8g", 0.25, 0.0262, 0.5895], ["V", "2a", 0.75, 0.25, 0.75], ["Te", "8g", 0.25, 0.5473, 0.0739]]}}, "values": {"formation_energy_eV_per_atom": -1.048, "energy_above_hull_meV_per_atom": 11, "cohesive_energy_eV_per_atom": 3.06, "band_gap_eV": 0.32, "gap_is_direct": false, "least_direct_gap_eV": 0.39, "density_g_per_cm3": 4.18, "volume_Å3_per_atom": 48.26, "magnetic_order": "ferromagnetic", "kind_of_order_is_decided_in_this_method": false, "net_moment_μB_per_formula_unit": 1.0, "formation_energy_with_spin_orbit_eV_per_atom": -1.045, "band_gap_with_spin_orbit_eV": 0.31, "dimensions_of_bonding": 3, "is_polar": false, "nearest_neighbours_Å": {"V–Te": 2.57, "Cs–Te": 3.87}, "neighbours": {"Cs": "6 Te (3 at 3.87, 2 at 3.88 and 1 at 4.11 Å) and 1 V at 3.96 Å", "V": "4 Te at 2.57 Å [VTe₄ tetrahedron, angles 107 to 115°]", "Te": "1 V at 2.57 Å and 6 Cs (3 at 3.87, 2 at 3.88 and 1 at 4.11 Å)"}, "lowest_mixture_of_other_formulas": [{"formula": "Cs5Te3", "space_group": "I4/m", "share_of_atoms": 0.444, "formation_energy_eV_per_atom": -1.231, "structure_is_from": "the Materials Project"}, {"formula": "Cs3VTe4", "space_group": "Pnma", "share_of_atoms": 0.444, "formation_energy_eV_per_atom": -0.994, "structure_is_from": "Alexandria"}, {"formula": "VTe", "space_group": "P6_3/mmc", "share_of_atoms": 0.111, "formation_energy_eV_per_atom": -0.633, "structure_is_from": "the Materials Project"}], "energy_above_that_mixture_meV_per_atom": 11}, "notes_on_the_results": {"notes": ["Another state ties with parallel spins, which are shown by convention.", "The relaxed crystal is itself among the listed phases, one from Alexandria.", "The magnetic order is undecided, since the lowest states are too close to rank with confidence. The spins lie 7.8 Å or more apart and hardly couple, so they would be paramagnetic at all but the lowest temperatures.", "The gap depends on the order: in r²SCAN+rVV10 and on the same k-points, another state, with opposed spins and no net moment, has a gap that is 0.13 eV wider.", "The band gap is indirect, from Γ to A. Both edges of the gap belong to the majority spin. The least direct gap within one spin lies at Γ.", "Spin–orbit coupling changes the gap by at most a third, and on average narrows the direct gaps by under a third of the least one, so the bands are taken not to be inverted by it."], "on_the_method": {"known_error": "On compounds with a large volume per atom in our tests, it missed measured formation enthalpies by 0.06 eV per atom and volumes by 1.7% on average. Its competing phases and elements may have used any of our builds. Put on one zero, their energies agreed within 0.13 meV per atom in nine of ten, but about one magnetic run in fifty ended in another state."}}, "run_times": {"relaxation_and_ground_state": ["The learned potential PET-OMat, first guess at the structure, which DFT may not use (18 atoms): 10 s on 4 vCPUs (AMD EPYC).", "r²SCAN+rVV10 single point, 7 runs (spin-polarised): from 16 s (18 atoms, 24 k-points, light settings) to 50 s (36 atoms, 12 k-points, light settings) on 16 vCPUs (Intel Xeon), summing to 3.2 min.", "r²SCAN+rVV10 single point (18 atoms, 24 k-points, light settings): 20 s on 4 vCPUs (Intel Xeon).", "r²SCAN+rVV10 relaxation, 4 runs (spin-polarised): from 17 s (18 atoms, 48 k-points, 2 steps) to 2.4 min (36 atoms, 24 k-points, 2 steps) on 16 vCPUs, summing to 3.9 min.", "r²SCAN+rVV10 single point with band energies, 3 runs (18 atoms, spin-polarised): from 22 s (16 k-points, bands at 15 k-points) to 81 s (48 k-points, bands at 59 k-points) on 16 vCPUs (Intel Xeon), summing to 2.6 min.", "r²SCAN+rVV10+SOC single point with band energies, 2 runs (18 atoms, 16 k-points): 31 s (bands at 15 k-points) and 78 s (with a search for the band edges over many further k-points) on 16 vCPUs.", "Together these used 3.1 vCPU-hours."]}}